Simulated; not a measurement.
{"formula": "Ni2PdZn8", "space_group": "C2/m", "property": "electric field gradients and quadrupole couplings", "method": {"name": "r²SCAN", "program": "our DFT code", "known_error": "In our tests on 74 crystals, 83 quadrupole couplings of various elements lay typically 10% from the measured ones, and within 25% four times in five, though small ones can be far off."}, "notes": ["The gradients are for atoms at rest. Vzz is the tensor's principal value of largest size. A coupling is the size of eQVzz/h, for the isotope's tabulated quadrupole moment Q (Stone, IAEA, INDC(NDS)-0833, 2021). A site's number counts its element's sites in the structure's order.", "The gradient at Pd is what is left of large parts that cancel. In our repeats of gradients over 0.3 × 10²¹ V/m² that passed our other checks, our DFT code's and VASP's sizes differed by over a quarter at 3 of 36 sites of Pd and 12 of 55 of Pt.", "The gradient at Ni is less sure than the known error says. In our repeats of gradients over 0.3 × 10²¹ V/m² that passed our other checks, our DFT code's and VASP's sizes differed by over a quarter at 17 of 48 sites of Ni and 12 of 44 of Ir, against 4% of all others."], "caution": "Some of these results are doubtful; see the notes after them.", "structure": {"cell": {"a": 13.253, "b": 3.775, "c": 6.077, "beta": 109.59}, "sites": [["Ni", "4i", 0.2725, 0, 0.355], ["Pd", "2a", 0, 0, 0], ["Zn", "4i", 0.1035, 0, 0.4639], ["Zn", "4i", 0.184, 0, 0.911], ["Zn", "4i", 0.3555, 0, 0.7959], ["Zn", "4i", 0.4527, 0, 0.2723]], "relaxed_in": "r²SCAN", "starting_structure": "a calculated one from the Alexandria database"}, "values": {"sites": {"Ni": {"Vzz_1e21_V_per_m2": 1.21, "asymmetry": 0.93, "isotope": "61Ni", "quadrupole_coupling_size_MHz": 4.76, "highest_NQR_line_MHz": 2.7}, "Pd": {"Vzz_1e21_V_per_m2": -2.16, "asymmetry": 0.31, "isotope": "105Pd", "quadrupole_coupling_size_MHz": 34.4, "highest_NQR_line_MHz": 10.1}, "Zn1": {"Vzz_1e21_V_per_m2": 1.2, "asymmetry": 0.25, "Vzz_axis": "at 78° to its shortest bond (to Ni)", "isotope": "67Zn", "quadrupole_coupling_size_MHz": 3.55, "highest_NQR_line_MHz": 1.05}, "Zn2": {"Vzz_1e21_V_per_m2": -2.4, "asymmetry": 0.4, "Vzz_axis": "at 36° to its shortest bond (to Ni)", "isotope": "67Zn", "quadrupole_coupling_size_MHz": 7.08, "highest_NQR_line_MHz": 2.06}, "Zn3": {"Vzz_1e21_V_per_m2": 3.19, "asymmetry": 0.0, "Vzz_axis": "at 77° to its shortest bond (to Ni)", "isotope": "67Zn", "quadrupole_coupling_size_MHz": 9.4, "highest_NQR_line_MHz": 2.82}, "Zn4": {"Vzz_1e21_V_per_m2": -2.87, "asymmetry": 0.93, "Vzz_axis": "at 78° to its shortest bond (to Zn)", "isotope": "67Zn", "quadrupole_coupling_size_MHz": 8.45, "highest_NQR_line_MHz": 2.26}}}, "ground_state": {"method": "r²SCAN", "program": "our DFT code", "energy_above_hull_meV_per_atom": 30, "magnetic_order": "none"}, "notes_on_the_results": {"notes": ["At Ni and Pd, a coarser mesh of k-points may change the gradient by up to a quarter, or by 0.04 × 10²¹ V/m² where it is small.", "Where the asymmetry is near 1, Vzz's sign and axis say little."]}, "run_times": {"this_property": ["Our DFT code, r²SCAN single point with electric field gradients, 2 runs (11 atoms): 20 s (648 k-points) and 54 s (1,440 k-points) on 16 vCPUs (Intel Xeon)."]}}